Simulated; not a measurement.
{"formula": "MgV2O2F6", "space_group": "P1", "property": "band gap and magnetic moments under pressure", "method": {"name": "r²SCAN+U (U = 1 eV on V), from cells of slightly less and more volume with the shape and atoms relaxed, at 0 K", "program": "dft", "known_error": "In our tests of r²SCAN on nine mostly stiff crystals without moments, the gap's dE/d ln V was on average 1.0 eV from the measured one and its dE/dP 7 meV per GPa, though a soft crystal's error per GPa can be many times that, and those tests say nothing of a magnet's slopes."}, "notes": ["The remaining notes are on the crystal's structure and ground state.", "In our tests on five chlorides and bromides, the gap in r²SCAN with a U was up to 1.5 eV too narrow. We have tested no fluoride, whose gap may be several eV too narrow.", "r²SCAN+U can choose the wrong magnetic order, or give one to a crystal that really has none.", "A U can give moments to a compound with one d electron that really has none, as it does the metal SrVO₃, and VO₂, whose ions really pair."], "caution": "The crystal's structure or ground state is in some doubt; see the notes after the results.", "structure": {"cell": {"a": 5.209, "b": 5.329, "c": 5.935, "alpha": 64.81, "beta": 88.24, "gamma": 87.64}, "sites": [["Mg", "1a", 0, 0, 0], ["V", "1a", 0.3053, 0.0423, 0.4454], ["V", "1a", 0.7889, 0.498, 0.435], ["O", "1a", 0.5473, 0.2232, 0.4561], ["O", "1a", 1.043, 0.3281, 0.3895], ["F", "1a", -0.0245, 0.8328, 0.3881], ["F", "1a", 0.1847, 0.8766, 0.7798], ["F", "1a", 0.3009, 0.1269, 0.1005], ["F", "1a", 0.4818, 0.6966, 0.5032], ["F", "1a", 0.7285, 0.731, 0.0929], ["F", "1a", 0.8267, 0.3346, 0.7902]], "relaxed_in": "r²SCAN+U (U = 1 eV on V)", "starting_structure": "a calculated one from the Materials Project"}, "values": {"gap_slope_with_pressure_meV_per_GPa": -35.0, "gap_slope_with_log_volume_eV": 1.27, "least_direct_gap_slope_with_log_volume_eV": 1.44, "log_moment_slope_with_log_volume": 0.13, "hydrostatic_bulk_modulus_GPa": 36.2}, "ground_state": {"method": "r²SCAN+U", "program": "dft", "energy_above_hull_meV_per_atom": 73, "band_gap_eV": 1.1, "magnetic_order": "ferromagnetic", "kind_of_order_is_decided_in_this_method": false}, "notes_on_the_results": {"notes": ["With 2% less and more volume (steps of 0.02 in ln V), and the shape and atoms relaxed, in the same magnetic order, the pressure changes by +0.73 and −0.71 GPa, which is a bulk modulus of 36.2 GPa. Each 1% of volume changes a by 0.32%, b by 0.23% and c by 0.40%, and the angles too.", "The r²SCAN+U gap changes by −23 meV when squeezed and by +27 meV when stretched, so dE/d ln V is 1.27 eV and dE/dP is −35.0 meV per GPa.", "The least direct gap changes by −27 meV when squeezed and by +30 meV when stretched, so its dE/d ln V is 1.44 eV and its dE/dP is −39.7 meV per GPa.", "The integral of the spin density's size, which is 0.25 μB per atom, changes by −0.25% when squeezed and by +0.25% when stretched, so d ln m/d ln V is 0.13. The net moment doesn't change.", "The remaining notes are on the crystal's structure and ground state.", "The crystal's relaxation moved far from the starting structure.", "Another structure of this formula, one from the Materials Project in space group P1 too but with its atoms arranged differently, lies 11 meV per atom below the crystal.", "The magnetic order is undecided, since the lowest states are too close to rank with confidence."]}, "run_times": {"this_property": ["r²SCAN+U relaxation in a fixed cell, 11 runs (11 atoms, 252 k-points, spin-polarised): from 25 s (2 steps) to 2.5 min (6 steps) on 16 vCPUs, summing to 9.8 min.", "r²SCAN+U single point with band energies, 3 runs (11 atoms, 252 k-points, bands at 111 k-points, spin-polarised): 15 to 26 s each on 16 vCPUs (AMD EPYC), summing to 63 s.", "Together these used 2.9 vCPU-hours."]}}